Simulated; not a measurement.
{"formula": "Bi3Mn2O7", "space_group": "P2_1", "property": "refractive index and optical absorption", "method": {"name": "r²SCAN+U by independent particles, moved to HSE06's gap, without excitons, local fields, phonons or spin–orbit coupling", "program": "dft", "known_error": "We have no test on magnets, and in our tests on 54 other crystals with direct gaps over 1.2 eV, it missed the refractive index measured below the gap by 3% on average."}, "notes": ["In a magnet one shift for all transitions is crude, and those within an ion's own shell, which colour many such crystals, are missing. If p, d or f levels of Bi form a band edge, spin–orbit coupling mixes them, which can brighten a weak or forbidden transition, though not one that parity forbids, and can shrink the spread between polarisations.", "Spin–orbit coupling, which is left out, narrows the band gap by an estimated 0.08 eV, and may move the onsets by as much.", "The onsets share the error of HSE06's gap. In our tests on 44 magnetic insulators of 3d metals, HSE06 missed the measured gap, mostly an edge of absorption, by 0.7 eV on average, and was usually too wide.", "Coordinates of k are in the reciprocal axes of the conventional cell.", "The remaining notes are on the crystal's structure and ground state.", "In our tests on oxides, the gap in r²SCAN with a U missed measured ones by 0.5 eV on average, and was about as often too wide as too narrow.", "r²SCAN+U can choose the wrong magnetic order, or give one to a crystal that really has none."], "caution": "The crystal's structure or ground state is in some doubt; see the notes after the results.", "values": {"refractive_index_at_long_wavelengths": 2.36, "electronic_permittivity": 5.57, "refractive_index_at_589_nm": 2.51, "refractive_index_at_589_nm_by_polarisation": {"nearly perpendicular to the ab plane": 2.39, "at 10° from a": 2.57, "along b": 2.57}, "birefringence_at_long_wavelengths": 0.103, "birefringence_at_589_nm": 0.183, "abbe_number": null, "onset_of_direct_absorption_at_1_per_μm_eV": 2.72, "onset_above_band_gap_eV": 0.31, "onset_of_direct_absorption_at_10_per_μm_eV": 2.88, "direct_absorption_at_589_nm_per_μm": 0, "efficiency_of_an_ideal_solar_cell_0.5_μm_thick_by_direct_absorption_percent": 7.2}, "structure": {"cell": {"a": 5.644, "b": 6.008, "c": 10.722, "beta": 105.64}, "sites": [["Bi", "2a", 0.0195, 0, 0.1479], ["Bi", "2a", 0.257, 0.111, 0.5364], ["Bi", "2a", 0.489, 0.0702, 0.8819], ["Mn", "2a", 0.1554, 0.4833, 0.3038], ["Mn", "2a", 0.3827, 0.5507, 0.7002], ["O", "2a", -0.1333, 0.1705, 0.9652], ["O", "2a", 0.0755, 0.7445, 0.6996], ["O", "2a", 0.0727, 0.2099, 0.6771], ["O", "2a", 0.3082, 0.4515, 0.5065], ["O", "2a", 0.3414, 0.2795, 0.2288], ["O", "2a", 0.3886, 0.4342, 0.8904], ["O", "2a", 0.4181, 0.6977, 0.2972]], "relaxed_in": "r²SCAN+U (U = 1.7 eV on Mn)", "starting_structure": "a calculated one from the Materials Project"}, "ground_state": {"method": "r²SCAN+U", "program": "dft", "energy_above_hull_meV_per_atom": 59, "magnetic_order": "antiferromagnetic"}, "notes_on_the_results": {"notes": ["Every transition is moved up by 1.00 eV, which makes the least direct gap 2.72 eV, as in HSE06. The band gap in HSE06 is 2.41 eV, and without phonons nothing is absorbed between the two.", "The transition across r²SCAN+U's least direct gap, at the zone-boundary point k = (0.5, 0.5, −0.5), is weak: its Kane energy 2|p|²/m is 0.09 eV, as a mean over polarisations. The first transition at that point whose mean Kane energy is 1 eV or more lies 2.05 eV higher.", "Some polarisation reaches 1 per μm at 2.72 eV, and at 3.11 eV all of them do, a spread of 0.39 eV. The first polarisation lies along b and the last nearly perpendicular to the ab plane, 90° apart.", "Up to 10 eV, the mean ε₂, smoothed by 0.1 eV, has peaks of 2.8 at 3.1 eV and 7.3 at 6.9 eV.", "The mean index rises by 0.1885 from 656 to 486 nm, for an Abbe number of 8.0, which doesn't count, since the crystal absorbs at or near those wavelengths.", "Sunlight (AM1.5G) offers 7.4 mA/cm² above the band gap of 2.41 eV, of which a film 500 nm thick on a mirror, with no reflection at its front, absorbs 3.7 by direct transitions. With only the radiative loss of a perfect absorber with that gap, a film's efficiency would be 7.2%. With so indirect a gap a real film also absorbs with a phonon's help, as silicon does, and could be far more efficient.", "The remaining notes are on the crystal's structure and ground state.", "The crystal's relaxation moved far from the starting structure.", "In rougher runs, whose k-points may differ, another magnetic order lies only 1.8 meV per Mn below the one that is given, and has a gap in r²SCAN+U that is about 0.4 eV wider."]}, "run_times": {"this_property": ["HSE06 single point with band energies (24 atoms, 24 k-points, bands at 6 k-points, spin-polarised): 1.9 min on 16 vCPUs (AMD EPYC).", "r²SCAN+U single point with independent-particle optics (24 atoms, 108 k-points, 211 bands, k·p interpolation between the k-points, spin-polarised): 3.6 min on 16 vCPUs (AMD EPYC).", "r²SCAN+U single point with independent-particle optics (24 atoms, 108 k-points, 1 k-point for the optics, 55 empty bands, spin-polarised): 2.6 min on 16 vCPUs (AMD EPYC).", "Together these used 2.1 vCPU-hours."]}}